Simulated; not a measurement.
{"formula": "La2AuIn2", "space_group": "C2/m", "property": "electric field gradients and quadrupole couplings", "method": {"name": "r²SCAN", "program": "dft", "known_error": "These runs use's own PAW data, which differ from the ground state's."}, "notes": ["The gradients are for atoms at rest. Vzz is the tensor's principal value of largest size. A coupling is the size of eQVzz/h, for the isotope's tabulated quadrupole moment Q (Stone, IAEA, INDC(NDS)-0833, 2021). A site's number counts its element's sites in the structure's order.", "Spin–orbit coupling is left out, which can move the gradients at and beside Au and In. In our tests it moved some heavy elements' by next to nothing, and Bi's in Bi₂Se₃ by over half."], "caution": "Some of these results are doubtful; see the notes after them.", "values": {"sites": {"La1": {"Vzz_1e21_V_per_m2": 4.81, "asymmetry": 0.89, "isotope": "139La", "quadrupole_coupling_size_MHz": 24.0, "highest_NQR_line_MHz": 4.7}, "La2": {"Vzz_1e21_V_per_m2": -4.75, "asymmetry": 0.84, "isotope": "139La", "quadrupole_coupling_size_MHz": 23.7, "highest_NQR_line_MHz": 4.69}, "Au": {"Vzz_1e21_V_per_m2": 17.2, "asymmetry": 0.23, "Vzz_axis": "towards a neighbouring In", "isotope": "197Au", "quadrupole_coupling_size_MHz": 227, "highest_NQR_line_MHz": 115}, "In1": {"Vzz_1e21_V_per_m2": 8.74, "asymmetry": 0.03, "isotope": "115In", "quadrupole_coupling_size_MHz": 163, "highest_NQR_line_MHz": 27.2}, "In2": {"Vzz_1e21_V_per_m2": 6.11, "asymmetry": 1.0, "isotope": "115In", "quadrupole_coupling_size_MHz": 114, "highest_NQR_line_MHz": 17.4}}}, "structure": {"cell": {"a": 11.443, "b": 4.795, "c": 11.732, "beta": 117.19}, "sites": [["La", "4i", 0.0175, 0, 0.3322], ["La", "4i", 0.1853, 0, 0.1178], ["Au", "4i", 0.2748, 0, 0.6651], ["In", "4i", 0.355, 0, 0.4448], ["In", "4i", 0.4722, 0, 0.1118]], "relaxed_in": "r²SCAN", "starting_structure": "a calculated one from the Alexandria database"}, "ground_state": {"method": "r²SCAN", "program": "dft", "energy_above_hull_meV_per_atom": 49, "magnetic_order": "none"}, "notes_on_the_results": {"notes": ["By Löwdin's projections in the DFT code, Au's d orbitals hold 9.57 electrons, and dxy + dx²−y² − (dxz + dyz)/2 − dz² is −0.02, with z along the axis of Vzz. These counts move charge from anions to cations, so they compare only between sites with like neighbours, and to about 0.03 electron. A positive imbalance makes Vzz more positive, but uneven p orbitals, which aren't counted, often outweigh it.", "The gradient at Au is less sure than the known error says. Those of linear gold(I) were 11 to 38% too small, and those of square-planar gold(III) up to 1.9 mm/s off, most of all where the measured one is near zero.", "At La1, La2, In1 and In2, a coarser mesh of k-points may change the gradient by up to a quarter, or by 0.04 × 10²¹ V/m² where it is small.", "Where the asymmetry is near 1, Vzz's sign and axis say little."]}, "run_times": {"this_property": ["r²SCAN single point with electric field gradients (10 atoms, 1,512 k-points): 63 s on 16 vCPUs (Intel Xeon).", "r²SCAN single point with electric field gradients on a coarser k-mesh as a check (10 atoms, 800 k-points): 3.6 min on 4 vCPUs (Intel Xeon).", "r²SCAN single point (10 atoms, 384 k-points): 25 s on 16 vCPUs (AMD EPYC).", "Together these used 38 vCPU-minutes."]}}